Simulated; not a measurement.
{"formula": "Y6Ge2Te3Se", "space_group": "C2/m", "property": "plasma frequency and Fermi velocity", "method": {"name": "r²SCAN+rVV10", "program": "The DFT code and BoltzTraP2 26.3.1", "known_error": "In our tests on 28 metals, its plasma frequencies missed the measured ones by 13% in the median and were mostly too high, most of all in the magnets Fe and FeSn, at 1.7 and 2.6 times the measured."}, "notes": ["BoltzTraP2 interpolated the bands from 1411 irreducible k-points. The sums over the Fermi surface are at 300 K, without spin–orbit coupling. The plasma frequency is Drude's, unscreened. All electrons are taken to have one mean free path λ, which isn't calculated. Correlations that make electrons heavier are left out."], "structure": {"cell": {"a": 18.585, "b": 4.209, "c": 8.548, "beta": 104.47}, "sites": [["Y", "4i", 0.1645, 0, 0.6058], ["Y", "4i", 0.1735, 0, 0.066], ["Y", "4i", 0.4897, 0, 0.2577], ["Ge", "4i", 0.3336, 0, 0.1684], ["Te", "2a", 0, 0, 0], ["Te", "4i", 0.3366, 0, 0.6659], ["Se", "2c", 0, 0, 0.5]], "relaxed_in": "r²SCAN+rVV10", "starting_structure": "a calculated one from the Alexandria database"}, "values": {"plasma_frequency_eV": 3.5, "rms_fermi_velocity_1e5_m_per_s": 6.26, "resistivity_times_mean_free_path_1e-16_ohm_m2": 26.0, "lowest_plasma_frequency_eV": 3.0, "highest_plasma_frequency_eV": 3.86, "resistivity_times_mean_free_path_along_best_axis_1e-16_ohm_m2": 21.8, "resistivity_times_mean_free_path_along_worst_axis_1e-16_ohm_m2": 33.8}, "ground_state": {"method": "r²SCAN+rVV10", "program": "dft", "energy_above_hull_meV_per_atom": 7, "magnetic_order": "none"}, "notes_on_the_results": {"notes": ["The plasma frequency is 3.86 eV along b, 3.60 at 17° from [101] and 3.00 at 24° from [10−1], with a root mean square of 3.50. On their own k-mesh, these sums have 0.32 states per eV and atom at the Fermi level.", "The resistivity times λ is 21.8 × 10⁻¹⁶ Ω m² along b, 25.2 at 20° from [101] and 33.8 at 22° from [10−1], with a harmonic mean of 26.0."]}, "run_times": {"this_property": ["r²SCAN+rVV10 single point with band energies, 7 runs (12 atoms, 160 k-points): from 14 s (bands at 80 k-points) to 1.8 min (bands at 481 k-points) on 16 vCPUs, summing to 4.8 min.", "BoltzTraP2, band interpolation and Boltzmann transport, 4 runs (12 atoms, 3 bands): from 4 s (80 irreducible k-points) to 11 s (1,411 irreducible k-points) on 4 vCPUs (AMD EPYC), summing to 23 s.", "Together these used 79 vCPU-minutes."]}}